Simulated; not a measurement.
{"formula": "C18H12N2NiS2", "space_group": "P2_1/c", "property": "band gap and magnetic moments under pressure", "method": {"name": "r²SCAN+rVV10, from cells of slightly less and more volume with the shape and atoms relaxed, at 0 K", "program": "dft", "known_error": "In our tests of r²SCAN on nine mostly stiff crystals without moments, the gap's dE/d ln V was on average 1.0 eV from the measured one and its dE/dP 7 meV per GPa, though a soft crystal's error per GPa can be many times that, and those tests say nothing of a magnet's slopes."}, "notes": ["Its molecules, chains or layers are only weakly bound to one another, so the modulus, and any slope per GPa, is rough.", "The remaining notes are on the crystal's structure and ground state.", "Without a U, the gap in r²SCAN+rVV10 of a compound with moments on an open d shell can be several times too narrow.", "r²SCAN+rVV10 can choose the wrong magnetic order, or give one to a crystal that really has none."], "caution": "The crystal's structure or ground state is in some doubt; see the notes after the results.", "values": {"gap_slope_with_pressure_meV_per_GPa": -97.6, "gap_slope_with_log_volume_eV": 1.68, "least_direct_gap_slope_with_log_volume_eV": 1.43, "log_moment_slope_with_log_volume": -0.06, "hydrostatic_bulk_modulus_GPa": 17.2}, "structure": {"cell": {"a": 3.617, "b": 14.751, "c": 12.673, "beta": 91.78}, "sites": [["N", "4e", 0.0721, 0.1143, 0.0892], ["H", "4e", 0.0266, 0.1875, 0.7897], ["H", "4e", 0.21, 0.6693, 0.8962], ["H", "4e", 0.1911, 0.6977, 0.5176], ["H", "4e", 0.3321, 0.2131, 0.4254], ["H", "4e", 0.3007, 0.0522, 0.6643], ["H", "4e", 0.3658, 0.5664, 0.029], ["Ni", "2a", 0, 0, 0], ["C", "4e", 0.0433, 0.2425, 0.7332], ["C", "4e", 0.0737, 0.6936, 0.4379], ["C", "4e", 0.0865, 0.7323, 0.869], ["C", "4e", 0.2066, 0.1745, 0.2645], ["C", "4e", 0.2271, 0.1042, 0.1879], ["C", "4e", 0.3522, 0.1594, 0.3675], ["C", "4e", 0.4149, 0.0216, 0.2134], ["C", "4e", 0.4468, 0.51, 0.1842], ["C", "4e", 0.482, 0.5781, 0.1077], ["S", "4e", 0.4815, 0.5579, 0.6141]], "relaxed_in": "r²SCAN+rVV10", "starting_structure": "a measured one from the Crystallography Open Database"}, "ground_state": {"method": "r²SCAN+rVV10", "program": "dft", "energy_above_hull_meV_per_atom": 180, "band_gap_eV": 0.91, "magnetic_order": "ferromagnetic", "kind_of_order_is_decided_in_this_method": false}, "notes_on_the_results": {"notes": ["With 2% less and more volume (steps of 0.02 in ln V), and the shape and atoms relaxed, in the same magnetic order, the pressure changes by +0.37 and −0.32 GPa, which is a bulk modulus of 17.2 GPa. Each 1% of volume changes a by 0.27%, b by 0.29% and c by 0.43%, and the angles too.", "The r²SCAN+rVV10 gap changes by −35 meV when squeezed and by +32 meV when stretched, so dE/d ln V is 1.68 eV and dE/dP is −97.6 meV per GPa.", "The least direct gap changes by −29 meV when squeezed and by +28 meV when stretched, so its dE/d ln V is 1.43 eV and its dE/dP is −82.9 meV per GPa.", "The integral of the spin density's size, which is 0.07 μB per atom, changes by +0.13% when squeezed and by −0.12% when stretched, so d ln m/d ln V is −0.06. The net moment doesn't change.", "The remaining notes are on the crystal's structure and ground state.", "Its volume ends 5% smaller than in the measured structure from which it began. The calculation leaves out thermal and zero-point expansion.", "The magnetic order is undecided, since the lowest states are too close to rank with confidence.", "The gap depends on the order: in r²SCAN+rVV10 and on the same k-points, another state, with opposed spins and no net moment, has a gap that is 0.08 eV wider."]}, "run_times": {"this_property": ["r²SCAN+rVV10 relaxation in a fixed cell, 9 runs (70 atoms, 64 k-points, spin-polarised): from 31 s (1 step) to 4.3 min (4 steps) on 16 vCPUs, summing to 19 min.", "r²SCAN+rVV10 single point with band energies, 3 runs (70 atoms, 64 k-points, bands at 33 k-points, spin-polarised): 34 to 47 s each on 16 vCPUs (AMD EPYC), summing to 2.1 min.", "Together these used 5.5 vCPU-hours."]}}